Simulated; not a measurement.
{"material": "amorphous Nd₀.₆Ga₀.₄O₀.₉₁N₀.₃₉ on InP", "family": "amorphous insulators on silicon, germanium and other cubic channels", "design": {"channel": "InP", "host": "Nd", "guest": "Ga", "share": 0.4, "nitrogen": 0.3}, "what": "one periodic stack of amorphous Nd₀.₆Ga₀.₄O₀.₉₁N₀.₃₉ and InP(001), with two interfaces", "formula": "Ga26In48Nd39N29O66P40", "method": "A stack is periodic, with two abrupt interfaces on InP(001), and has no native oxide, interlayer, hydrogen or fixed charge. Both of the channel's faces end in In. The insulator has just enough extra anions to take the electrons of the faces' cut bonds. The insulator was melted and quenched between the faces by the learned potential PET-MAD, with every mass set to 25 u, under restraints that keep the channel whole, its back bonds free of anions, the anions apart and the film unpolarised. Then r²SCAN relaxed it for up to about eight steps at one k-point, with the channel's inner planes held, and lined up the two sides by the potentials at their atoms. The insulator's edges are medians over 6 cells of the glass alone, which PET-MAD quenched and r²SCAN relaxed. They are from PBE0 with 1/ε∞ of exact exchange, in one snapshot of PET-MAD's zero-point and 300 K vibrations. The channel's edges are HSE06's at r²SCAN's lattice, with the valence edge raised as spin–orbit coupling raises r²SCAN's. The code is our DFT code, but for the channel's lattice and spin–orbit shift and the glass's ε∞, which are VASP's.", "check_against_measurements": {"summary": "This method failed its check, against internal photoemission from one group on 12 channels and photoemission from seven groups on silicon. Between channels, a change in the insulator's conduction edge over the channel's valence edge was 0.68 eV off (root mean square), where 0.5 was allowed and predicting no change gives 0.70. A change of insulator was 0.69 eV off for electrons, against 0.64, and 0.87 for holes, against 0.92. Without silica, both were about twice as far off as predicting no change. Against internal photoemission, the conduction edges of insulators other than silica lay 0.5 eV too low on silicon, on average, and 0.5 eV too high on germanium. Barriers for holes were 0.7 eV too high on average, and Al₂O₃'s and HfO₂'s on silicon 0.9 to 2.3 eV too high. Nine of the alloy channels weren't compared, SiGe among them. The channel's gap, which the barrier for electrons subtracts, is unchecked, as are the density, the permittivity and the bonds.", "properties": {}}, "known_limit": "Where our DFT code holds a lanthanide's 4f shell in the core, it uses pslibrary's PAW files with an added f projector. That projector was set by agreement with VASP, so a repeat in VASP isn't wholly independent.", "caveats": ["The potential feels no long-range field, and it sets where the ions near the interface end up, and so the interface's dipole. Melting eight pairs again in r²SCAN moved their mean barriers by up to 0.7 eV, and the standard errors leave that out.", "A stack has a gap if r²SCAN gives it over 0.3 eV at its one k-point. The others are averaged in, and the mean is unsound if they are the majority.", "The learned potential treated Nd as La. DFT has Nd with its 4f shell in the core, so the edges leave out any 4f levels.", "By our own rule, a cell is partly crystallised if its cations' strongest Bragg peak is over half a perfect crystal's. Glassy ones have 0.15 to 0.4 of it, and some lie between.", "The hybrid's gaps of these glasses can miss those of real films by about 2 eV either way. Silica's is 9.9 eV against a measured 8.9 (Afanas'ev and Stesmans, 2000)."], "this_stack": {"electron_barrier_ev": 1.683, "hole_barrier_ev": 0.555, "r2scan_gap_at_one_k_point_ev": 1.518}, "mean_of_all_stacks": {"electron_barrier_ev": 1.635, "hole_barrier_ev": 0.602, "percent_with_a_gap": 70.0}, "partly_crystallised": false, "strongest_bragg_peak_of_the_cations": 0.217, "mean_atom_of_the_channel_faces": {"bonds_to_insulator_anions": 1.938, "bonds_to_insulator_cations": 0.188, "bonds_along_the_face": 0.0, "share_with_under_four_bonds": 0.188}, "largest_force_left_ev_angstrom": 0.526, "quench_ps": 13.8, "structure_from_learned_potential": {"lattice_angstrom": [[11.81, 0.0, 0.0], [0.0, 11.81, 0.0], [0.0, 0.0, 36.05]], "sites_fractional": [["In", 0.0118, 0.0164, 0.4026], ["In", 0.2281, 0.2389, 0.4014], ["In", 0.0291, 0.5273, 0.4093], ["In", 0.2378, 0.75, 0.4135], ["In", 0.4754, 0.9971, 0.4093], ["In", 0.7201, 0.1743, 0.4239], ["In", 0.4638, 0.4492, 0.3956], ["In", 0.7797, 0.7928, 0.4237], ["P", 0.1155, 0.381, 0.3652], ["P", 0.3657, 0.12, 0.3652], ["P", 0.1279, 0.8722, 0.3675], ["P", 0.3724, 0.6251, 0.3707], ["P", 0.6372, 0.3523, 0.3744], ["P", 0.8611, 0.1261, 0.3682], ["P", 0.6239, 0.872, 0.3744], ["P", 0.867, 0.6333, 0.3768], ["In", 0.9906, 0.2465, 0.327], ["In", 0.2451, 0.9938, 0.325], ["In", 0.9938, 0.7461, 0.3292], ["In", 0.2491, 0.5017, 0.3263], ["In", 0.5025, 0.2477, 0.3276], ["In", 0.744, 0.9942, 0.3282], ["In", 0.5044, 0.7495, 0.3294], ["In", 0.7488, 0.4993, 0.3315], ["P", 0.125, 0.125, 0.2866], ["P", 0.375, 0.375, 0.2866], ["P", 0.125, 0.625, 0.2866], ["P", 0.375, 0.875, 0.2866], ["P", 0.625, 0.125, 0.2866], ["P", 0.875, 0.375, 0.2866], ["P", 0.625, 0.625, 0.2866], ["P", 0.875, 0.875, 0.2866], ["In", 0.0, 0.0, 0.2457], ["In", 0.25, 0.25, 0.2457], ["In", 0.0, 0.5, 0.2457], ["In", 0.25, 0.75, 0.2457], ["In", 0.5, 0.0, 0.2457], ["In", 0.75, 0.25, 0.2457], ["In", 0.5, 0.5, 0.2457], ["In", 0.75, 0.75, 0.2457], ["P", 0.125, 0.375, 0.2047], ["P", 0.375, 0.125, 0.2047], ["P", 0.125, 0.875, 0.2047], ["P", 0.375, 0.625, 0.2047], ["P", 0.625, 0.375, 0.2047], ["P", 0.875, 0.125, 0.2047], ["P", 0.625, 0.875, 0.2047], ["P", 0.875, 0.625, 0.2047], ["In", 0.0, 0.25, 0.1638], ["In", 0.25, 0.0, 0.1638], ["In", 0.0, 0.75, 0.1638], ["In", 0.25, 0.5, 0.1638], ["In", 0.5, 0.25, 0.1638], ["In", 0.75, 0.0, 0.1638], ["In", 0.5, 0.75, 0.1638], ["In", 0.75, 0.5, 0.1638], ["P", 0.125, 0.125, 0.1229], ["P", 0.375, 0.375, 0.1229], ["P", 0.125, 0.625, 0.1229], ["P", 0.375, 0.875, 0.1229], ["P", 0.625, 0.125, 0.1229], ["P", 0.875, 0.375, 0.1229], ["P", 0.625, 0.625, 0.1229], ["P", 0.875, 0.875, 0.1229], ["In", 0.005, 0.9949, 0.0811], ["In", 0.2466, 0.2539, 0.0823], ["In", 0.0036, 0.504, 0.0815], ["In", 0.2489, 0.7492, 0.0801], ["In", 0.5041, 0.9966, 0.0832], ["In", 0.7534, 0.2467, 0.0833], ["In", 0.5011, 0.4995, 0.0823], ["In", 0.7534, 0.7509, 0.0797], ["P", 0.1228, 0.377, 0.0389], ["P", 0.3933, 0.1425, 0.0438], ["P", 0.1193, 0.868, 0.0363], ["P", 0.3776, 0.6185, 0.0379], ["P", 0.639, 0.3809, 0.0439], ["P", 0.8709, 0.1174, 0.04], ["P", 0.613, 0.8673, 0.0388], ["P", 0.9001, 0.6412, 0.0377], ["In", 0.9665, 0.2677, 0.0017], ["In", 0.2806, 0.9882, 0.0175], ["In", 0.9968, 0.7387, 0.9771], ["In", 0.2803, 0.4683, 0.9979], ["In", 0.5341, 0.2519, 0.9995], ["In", 0.7235, 0.0107, 0.0005], ["In", 0.5327, 0.6951, 0.9963], ["In", 0.7693, 0.5053, 0.0055], ["Nd", 0.6855, 0.6918, 0.6435], ["Ga", 0.2595, 0.7669, 0.8465], ["Nd", 0.1815, 0.9313, 0.7178], ["O", 0.3432, 0.0598, 0.4924], ["Ga", 0.922, 0.8428, 0.7799], ["N", 0.713, 0.79, 0.4775], ["N", 0.6135, 0.7187, 0.8041], ["O", 0.5459, 0.8911, 0.8716], ["O", 0.5531, 0.9633, 0.7691], ["Ga", 0.6826, 0.3834, 0.7861], ["O", 0.0348, 0.2564, 0.735], ["Nd", 0.9669, 0.7197, 0.8828], ["Nd", 0.7372, 0.3971, 0.7039], ["O", 0.9113, 0.9117, 0.4364], ["Ga", 0.701, 0.7518, 0.9416], ["O", 0.3207, 0.7398, 0.8953], ["N", 0.1451, 0.6232, 0.44], ["O", 0.1477, 0.2909, 0.6663], ["Ga", 0.9566, 0.3735, 0.7616], ["Ga", 0.4019, 0.4124, 0.9284], ["N", 0.3516, 0.831, 0.6884], ["Nd", 0.7244, 0.966, 0.5886], ["Ga", 0.9077, 0.9221, 0.6661], ["O", 0.1501, 0.5971, 0.7053], ["O", 0.1242, 0.5831, 0.8815], ["Nd", 0.1218, 0.2961, 0.5506], ["O", 0.977, 0.1455, 0.817], ["O", 0.2992, 0.3427, 0.5808], ["Nd", 0.9309, 0.514, 0.5076], ["Ga", 0.9904, 0.2425, 0.4593], ["N", 0.4901, 0.2574, 0.6316], ["O", 0.3484, 0.9431, 0.9682], ["Ga", 0.3278, 0.4712, 0.5503], ["O", 0.8894, 0.5961, 0.6381], ["O", 0.4748, 0.6609, 0.6486], ["O", 0.6869, 0.4381, 0.8361], ["Nd", 0.8251, 0.4311, 0.6089], ["Nd", 0.6573, 0.9568, 0.7116], ["Nd", 0.2596, 0.6636, 0.6491], ["Nd", 0.0389, 0.4569, 0.9271], ["N", 0.8422, 0.1896, 0.4655], ["Nd", 0.6777, 0.9009, 0.818], ["Nd", 0.8819, 0.3074, 0.8445], ["O", 0.452, 0.6429, 0.7396], ["O", 0.0307, 0.8406, 0.6836], ["Nd", 0.5205, 0.9702, 0.9371], ["O", 0.3687, 0.0299, 0.8965], ["Nd", 0.902, 0.1136, 0.7573], ["O", 0.2491, 0.1939, 0.8417], ["N", 0.6393, 0.1436, 0.967], ["Nd", 0.2045, 0.9434, 0.5721], ["O", 0.9302, 0.3753, 0.5529], ["O", 0.7564, 0.4313, 0.5011], ["Nd", 0.5355, 0.3004, 0.8584], ["Ga", 0.2325, 0.6743, 0.5555], ["O", 0.0303, 0.1711, 0.5077], ["Nd", 0.7919, 0.6029, 0.8137], ["O", 0.9254, 0.6127, 0.9403], ["Ga", 0.2321, 0.6265, 0.9179], ["N", 0.4291, 0.4364, 0.5096], ["Nd", 0.7814, 0.2475, 0.5266], ["Nd", 0.9528, 0.7381, 0.5913], ["N", 0.8774, 0.312, 0.6587], ["O", 0.1269, 0.8399, 0.8598], ["O", 0.2721, 0.0419, 0.7648], ["O", 0.8837, 0.5128, 0.8706], ["Ga", 0.8759, 0.9672, 0.9338], ["O", 0.9463, 0.455, 0.7171], ["N", 0.9916, 0.864, 0.9331], ["O", 0.6432, 0.3608, 0.5697], ["O", 0.6288, 0.8315, 0.5489], ["O", 0.829, 0.6352, 0.5461], ["N", 0.8569, 0.0516, 0.6885], ["O", 0.0212, 0.4385, 0.8026], ["Nd", 0.2586, 0.3941, 0.7089], ["Ga", 0.6164, 0.2426, 0.6038], ["O", 0.3341, 0.9935, 0.6191], ["Nd", 0.5825, 0.944, 0.4945], ["Nd", 0.9667, 0.6482, 0.6976], ["O", 0.211, 0.7944, 0.7568], ["O", 0.5099, 0.1114, 0.8315], ["Ga", 0.7998, 0.1697, 0.6576], ["O", 0.4259, 0.3739, 0.9785], ["Ga", 0.286, 0.1635, 0.8907], ["O", 0.0266, 0.4002, 0.4597], ["N", 0.326, 0.8156, 0.533], ["O", 0.6928, 0.0646, 0.5267], ["O", 0.1526, 0.0951, 0.9072], ["Nd", 0.5125, 0.6872, 0.8774], ["O", 0.836, 0.3623, 0.9684], ["Nd", 0.1984, 0.8994, 0.9253], ["N", 0.175, 0.5315, 0.5314], ["Nd", 0.6077, 0.5238, 0.5281], ["N", 0.8882, 0.1234, 0.9284], ["N", 0.7358, 0.9082, 0.9494], ["N", 0.1083, 0.1459, 0.4354], ["N", 0.6765, 0.6172, 0.9714], ["O", 0.3479, 0.8709, 0.4419], ["Ga", 0.4753, 0.7297, 0.6948], ["N", 0.4812, 0.0512, 0.6945], ["N", 0.5711, 0.0995, 0.4474], ["N", 0.2624, 0.4863, 0.939], ["O", 0.0427, 0.3089, 0.8826], ["Ga", 0.1812, 0.1162, 0.4839], ["N", 0.3566, 0.5977, 0.5826], ["O", 0.2583, 0.45, 0.7735], ["O", 0.542, 0.3155, 0.7891], ["O", 0.3853, 0.4199, 0.8424], ["O", 0.3243, 0.4833, 0.6599], ["Nd", 0.4301, 0.2462, 0.4836], ["O", 0.162, 0.136, 0.583], ["Nd", 0.1509, 0.6221, 0.7743], ["O", 0.6729, 0.2123, 0.6928], ["O", 0.0731, 0.2771, 0.9574], ["N", 0.816, 0.301, 0.7756], ["Ga", 0.7736, 0.7752, 0.5259], ["O", 0.7241, 0.2946, 0.897], ["O", 0.032, 0.9514, 0.7692], ["Ga", 0.5162, 0.1994, 0.6799], ["Ga", 0.0311, 0.1862, 0.9178], ["Ga", 0.0071, 0.3095, 0.6862], ["Ga", 0.2936, 0.9028, 0.4902], ["Nd", 0.2377, 0.4764, 0.4717], ["Ga", 0.7613, 0.2169, 0.9401], ["Nd", 0.7321, 0.4953, 0.9132], ["Nd", 0.4802, 0.4727, 0.6217], ["Nd", 0.2906, 0.202, 0.6254], ["Nd", 0.4437, 0.1391, 0.7635], ["N", 0.1551, 0.7569, 0.5946], ["N", 0.6341, 0.7529, 0.7079], ["Nd", 0.1978, 0.3865, 0.8371], ["O", 0.1426, 0.9649, 0.4991], ["N", 0.8274, 0.8404, 0.632], ["O", 0.9479, 0.697, 0.763], ["O", 0.6735, 0.4821, 0.6509], ["O", 0.7973, 0.9347, 0.7654], ["O", 0.3295, 0.9086, 0.829], ["Nd", 0.9301, 0.9871, 0.4953], ["O", 0.5328, 0.7722, 0.9417], ["N", 0.3206, 0.6639, 0.8136], ["Nd", 0.1451, 0.0304, 0.8187], ["N", 0.7491, 0.1642, 0.6067], ["O", 0.1608, 0.7146, 0.9533], ["Nd", 0.4712, 0.7665, 0.5827], ["O", 0.4226, 0.2832, 0.7135], ["O", 0.6049, 0.6126, 0.5857], ["O", 0.7109, 0.6915, 0.8922], ["O", 0.3891, 0.2686, 0.9065], ["Nd", 0.3984, 0.8201, 0.7725], ["Ga", 0.4303, 0.946, 0.658], ["Nd", 0.4408, 0.507, 0.7897], ["N", 0.691, 0.5214, 0.7575], ["Ga", 0.62, 0.6643, 0.752], ["O", 0.3592, 0.3455, 0.4292], ["O", 0.237, 0.2656, 0.4955], ["N", 0.8805, 0.8779, 0.5474], ["Ga", 0.4391, 0.992, 0.8524], ["O", 0.5632, 0.8869, 0.6312], ["O", 0.5242, 0.4842, 0.9049], ["O", 0.8653, 0.799, 0.8273]]}, "structure_after_r2scan": {"lattice_angstrom": [[11.81, 0.0, 0.0], [0.0, 11.81, 0.0], [0.0, 0.0, 36.05]], "sites_fractional": [["In", 0.0114, 0.0149, 0.4031], ["In", 0.2222, 0.2387, 0.4025], ["In", 0.0276, 0.5272, 0.4118], ["In", 0.2375, 0.7452, 0.4149], ["In", 0.4662, 0.995, 0.4134], ["In", 0.7186, 0.156, 0.4294], ["In", 0.4592, 0.4503, 0.3964], ["In", 0.7739, 0.8051, 0.4247], ["P", 0.1131, 0.3824, 0.3659], ["P", 0.364, 0.1212, 0.367], ["P", 0.1291, 0.8711, 0.3684], ["P", 0.3717, 0.6264, 0.3704], ["P", 0.6335, 0.3524, 0.3759], ["P", 0.8583, 0.1265, 0.3703], ["P", 0.6199, 0.8774, 0.3751], ["P", 0.8653, 0.6356, 0.3787], ["In", 0.9894, 0.2462, 0.328], ["In", 0.2463, 0.9944, 0.326], ["In", 0.9927, 0.7454, 0.3306], ["In", 0.2485, 0.5011, 0.3268], ["In", 0.5023, 0.2473, 0.3288], ["In", 0.7432, 0.9946, 0.3292], ["In", 0.5058, 0.7505, 0.3299], ["In", 0.747, 0.4989, 0.3332], ["P", 0.125, 0.125, 0.2866], ["P", 0.375, 0.375, 0.2866], ["P", 0.125, 0.625, 0.2866], ["P", 0.375, 0.875, 0.2866], ["P", 0.625, 0.125, 0.2866], ["P", 0.875, 0.375, 0.2866], ["P", 0.625, 0.625, 0.2866], ["P", 0.875, 0.875, 0.2866], ["In", 0.0, 0.0, 0.2457], ["In", 0.25, 0.25, 0.2457], ["In", 0.0, 0.5, 0.2457], ["In", 0.25, 0.75, 0.2457], ["In", 0.5, 0.0, 0.2457], ["In", 0.75, 0.25, 0.2457], ["In", 0.5, 0.5, 0.2457], ["In", 0.75, 0.75, 0.2457], ["P", 0.125, 0.375, 0.2047], ["P", 0.375, 0.125, 0.2047], ["P", 0.125, 0.875, 0.2047], ["P", 0.375, 0.625, 0.2047], ["P", 0.625, 0.375, 0.2047], ["P", 0.875, 0.125, 0.2047], ["P", 0.625, 0.875, 0.2047], ["P", 0.875, 0.625, 0.2047], ["In", 0.0, 0.25, 0.1638], ["In", 0.25, 0.0, 0.1638], ["In", 0.0, 0.75, 0.1638], ["In", 0.25, 0.5, 0.1638], ["In", 0.5, 0.25, 0.1638], ["In", 0.75, 0.0, 0.1638], ["In", 0.5, 0.75, 0.1638], ["In", 0.75, 0.5, 0.1638], ["P", 0.125, 0.125, 0.1229], ["P", 0.375, 0.375, 0.1229], ["P", 0.125, 0.625, 0.1229], ["P", 0.375, 0.875, 0.1229], ["P", 0.625, 0.125, 0.1229], ["P", 0.875, 0.375, 0.1229], ["P", 0.625, 0.625, 0.1229], ["P", 0.875, 0.875, 0.1229], ["In", 0.0037, 0.9966, 0.0801], ["In", 0.2464, 0.2533, 0.0815], ["In", 0.0041, 0.503, 0.0805], ["In", 0.2497, 0.7476, 0.0792], ["In", 0.5045, 0.9955, 0.0824], ["In", 0.7531, 0.2464, 0.0819], ["In", 0.501, 0.4985, 0.0809], ["In", 0.7544, 0.749, 0.079], ["P", 0.1197, 0.3724, 0.0375], ["P", 0.3929, 0.1408, 0.0425], ["P", 0.1183, 0.8673, 0.036], ["P", 0.3742, 0.614, 0.0359], ["P", 0.6359, 0.3776, 0.0416], ["P", 0.8685, 0.117, 0.0373], ["P", 0.6109, 0.8616, 0.0377], ["P", 0.8993, 0.6391, 0.0364], ["In", 0.9562, 0.2732, 0.9977], ["In", 0.2813, 0.9851, 0.0152], ["In", 0.0077, 0.7415, 0.9768], ["In", 0.2739, 0.4628, 0.9947], ["In", 0.5284, 0.2488, 0.9962], ["In", 0.7192, 0.0053, 0.9982], ["In", 0.5289, 0.6913, 0.9934], ["In", 0.7659, 0.5058, 0.0028], ["Nd", 0.679, 0.6836, 0.6433], ["Ga", 0.2495, 0.7558, 0.8468], ["Nd", 0.1779, 0.9136, 0.7175], ["O", 0.3339, 0.074, 0.4812], ["Ga", 0.918, 0.8354, 0.7785], ["N", 0.7039, 0.8184, 0.4773], ["N", 0.6031, 0.7032, 0.807], ["O", 0.5488, 0.8922, 0.8702], ["O", 0.5467, 0.943, 0.7703], ["Ga", 0.6754, 0.378, 0.7868], ["O", 0.0292, 0.2583, 0.7359], ["Nd", 0.9627, 0.7334, 0.884], ["Nd", 0.7327, 0.3953, 0.7052], ["O", 0.9176, 0.9084, 0.4377], ["Ga", 0.7011, 0.7456, 0.939], ["O", 0.321, 0.7422, 0.8944], ["N", 0.1524, 0.6142, 0.4414], ["O", 0.1435, 0.278, 0.6666], ["Ga", 0.9419, 0.3733, 0.7613], ["Ga", 0.3921, 0.4099, 0.9239], ["N", 0.3488, 0.817, 0.6909], ["Nd", 0.7131, 0.9616, 0.5914], ["Ga", 0.9001, 0.9187, 0.668], ["O", 0.1421, 0.594, 0.7036], ["O", 0.117, 0.6148, 0.8832], ["Nd", 0.1186, 0.2872, 0.5529], ["O", 0.9996, 0.1547, 0.8146], ["O", 0.2934, 0.3331, 0.5825], ["Nd", 0.9281, 0.4946, 0.5131], ["Ga", 0.9811, 0.2385, 0.4619], ["N", 0.4815, 0.2496, 0.6326], ["O", 0.352, 0.9422, 0.9664], ["Ga", 0.3272, 0.4573, 0.5524], ["O", 0.8755, 0.5933, 0.6346], ["O", 0.4714, 0.6531, 0.6494], ["O", 0.6827, 0.4294, 0.8373], ["Nd", 0.8149, 0.4175, 0.6124], ["Nd", 0.661, 0.9398, 0.7152], ["Nd", 0.2621, 0.654, 0.6527], ["Nd", 0.0339, 0.4656, 0.9179], ["N", 0.8391, 0.1699, 0.4714], ["Nd", 0.6707, 0.8836, 0.8171], ["Nd", 0.8746, 0.3044, 0.8444], ["O", 0.4523, 0.6294, 0.7412], ["O", 0.0227, 0.835, 0.6845], ["Nd", 0.5209, 0.9652, 0.9342], ["O", 0.3676, 0.0206, 0.8953], ["Nd", 0.9054, 0.1102, 0.7594], ["O", 0.2483, 0.1601, 0.841], ["N", 0.6324, 0.1355, 0.9641], ["Nd", 0.2139, 0.9357, 0.5731], ["O", 0.9257, 0.361, 0.5592], ["O", 0.7549, 0.4104, 0.5052], ["Nd", 0.5238, 0.2936, 0.8547], ["Ga", 0.1968, 0.6308, 0.5664], ["O", 0.0306, 0.1679, 0.5091], ["Nd", 0.7853, 0.5945, 0.817], ["O", 0.9331, 0.6197, 0.9401], ["Ga", 0.2314, 0.6345, 0.9198], ["N", 0.4273, 0.4348, 0.5112], ["Nd", 0.7765, 0.234, 0.5326], ["Nd", 0.9357, 0.7433, 0.5903], ["N", 0.8697, 0.3049, 0.6615], ["O", 0.1252, 0.8473, 0.8586], ["O", 0.2732, 0.0272, 0.7625], ["O", 0.8802, 0.4959, 0.8727], ["Ga", 0.8799, 0.9689, 0.9338], ["O", 0.9332, 0.4552, 0.7171], ["N", 0.9988, 0.8688, 0.9327], ["O", 0.6416, 0.3552, 0.5738], ["O", 0.6293, 0.8255, 0.5507], ["O", 0.8327, 0.6436, 0.5393], ["N", 0.8477, 0.0458, 0.6922], ["O", 0.0059, 0.4408, 0.8021], ["Nd", 0.2555, 0.3768, 0.7084], ["Ga", 0.6065, 0.2269, 0.604], ["O", 0.3194, 0.9889, 0.6261], ["Nd", 0.5636, 0.9503, 0.5024], ["Nd", 0.9605, 0.6425, 0.6952], ["O", 0.2005, 0.7858, 0.7596], ["O", 0.5041, 0.1079, 0.8293], ["Ga", 0.7885, 0.1636, 0.6612], ["O", 0.4221, 0.3736, 0.9746], ["Ga", 0.2863, 0.1561, 0.8909], ["O", 0.0148, 0.3979, 0.461], ["N", 0.3668, 0.8664, 0.5344], ["O", 0.6425, 0.0867, 0.5378], ["O", 0.1576, 0.0998, 0.914], ["Nd", 0.5103, 0.6891, 0.8753], ["O", 0.8177, 0.3603, 0.9642], ["Nd", 0.2042, 0.9017, 0.9233], ["N", 0.1579, 0.5037, 0.5357], ["Nd", 0.6092, 0.5047, 0.5317], ["N", 0.8892, 0.1258, 0.928], ["N", 0.7383, 0.9032, 0.9465], ["N", 0.1001, 0.1481, 0.4362], ["N", 0.6707, 0.61, 0.9677], ["O", 0.3457, 0.8691, 0.4423], ["Ga", 0.4755, 0.7172, 0.6964], ["N", 0.4945, 0.035, 0.6953], ["N", 0.5619, 0.099, 0.4505], ["N", 0.2542, 0.4867, 0.9359], ["O", 0.0458, 0.3041, 0.8782], ["Ga", 0.1766, 0.1209, 0.4841], ["N", 0.3417, 0.5878, 0.5848], ["O", 0.2436, 0.4378, 0.7698], ["O", 0.5314, 0.3166, 0.7885], ["O", 0.3539, 0.3874, 0.8396], ["O", 0.3284, 0.4767, 0.6635], ["Nd", 0.4276, 0.2467, 0.4816], ["O", 0.1683, 0.1236, 0.5816], ["Nd", 0.1384, 0.6094, 0.7718], ["O", 0.6637, 0.2161, 0.6946], ["O", 0.0608, 0.2974, 0.9539], ["N", 0.8089, 0.2911, 0.7776], ["Ga", 0.768, 0.7866, 0.524], ["O", 0.7146, 0.2845, 0.8937], ["O", 0.0259, 0.9463, 0.7677], ["Ga", 0.5119, 0.1863, 0.6801], ["Ga", 0.0323, 0.1917, 0.9169], ["Ga", 0.0025, 0.3013, 0.6867], ["Ga", 0.2996, 0.9169, 0.4904], ["Nd", 0.2317, 0.4662, 0.4754], ["Ga", 0.7548, 0.2125, 0.9377], ["Nd", 0.7167, 0.4834, 0.9104], ["Nd", 0.4779, 0.4654, 0.6241], ["Nd", 0.2842, 0.1925, 0.6266], ["Nd", 0.4433, 0.1177, 0.7619], ["N", 0.1395, 0.7492, 0.595], ["N", 0.6343, 0.74, 0.7088], ["Nd", 0.1757, 0.3331, 0.8255], ["O", 0.1475, 0.9651, 0.5019], ["N", 0.817, 0.8382, 0.6339], ["O", 0.9463, 0.6929, 0.7595], ["O", 0.6634, 0.4785, 0.6535], ["O", 0.7941, 0.9339, 0.7678], ["O", 0.3314, 0.8948, 0.8279], ["Nd", 0.9419, 0.9824, 0.4961], ["O", 0.5339, 0.7699, 0.9391], ["N", 0.31, 0.652, 0.8141], ["Nd", 0.1491, 0.008, 0.815], ["N", 0.7438, 0.1569, 0.6097], ["O", 0.1769, 0.7272, 0.9569], ["Nd", 0.4692, 0.7574, 0.5811], ["O", 0.4029, 0.2546, 0.7132], ["O", 0.5984, 0.6029, 0.5863], ["O", 0.7097, 0.6811, 0.8896], ["O", 0.3916, 0.261, 0.905], ["Nd", 0.3898, 0.8036, 0.7726], ["Ga", 0.4281, 0.9337, 0.6603], ["Nd", 0.4156, 0.4969, 0.7924], ["N", 0.6987, 0.5152, 0.7595], ["Ga", 0.6156, 0.6504, 0.7541], ["O", 0.3522, 0.3488, 0.4306], ["O", 0.2313, 0.2699, 0.4971], ["N", 0.8696, 0.8919, 0.5484], ["Ga", 0.4353, 0.9871, 0.8503], ["O", 0.5508, 0.8728, 0.6282], ["O", 0.5126, 0.4829, 0.8986], ["O", 0.8629, 0.7874, 0.8261]]}, "definitions": "The barrier for holes is the channel's valence edge less the insulator's, and that for electrons is the insulator's conduction edge less the channel's. By our own rule, the glass's valence edge passes over one filled level for every 20 anions, which in oxides usually puts it 0.2 to 0.7 eV under the highest, and with nitrogen can put it further. Its conduction edge passes over up to as many empty levels that are spread over fewer than ten atoms.", "run_times": ["r²SCAN and HSE06 on the channel's crystal in our DFT code (8 atoms): 28 s on 16 vCPUs (AMD EPYC).", "melt, quench and vibrations of the glass with PET-MAD, 6 runs (104 atoms): 2,461 to 2,676 s each on 4 vCPUs (AMD EPYC).", "r²SCAN relaxation of the glass in our DFT code, 6 runs (104 atoms): 137 to 1,265 s each on 16 vCPUs (AMD EPYC, Intel Xeon).", "levels of the glass in our DFT code, once with HSE06 and twice with dielectric-dependent PBE0, 6 runs (104 atoms): 295 to 627 s each on 16 vCPUs (AMD EPYC, Intel Xeon).", "melt and quench of the insulator on the channel with PET-MAD, 10 runs (248 atoms): 745 to 1,504 s each on 16 vCPUs (AMD EPYC, Intel Xeon).", "r²SCAN relaxation of the stack in our DFT code, 10 runs (248 atoms): 373 to 934 s each on 16 vCPUs (AMD EPYC, Intel Xeon)."]}